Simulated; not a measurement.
{"material": "amorphous SiO₂/largely crystalline HfO₂ with an oxide layer of 75% Ac and 25% Eu", "family": "dipole layers between amorphous silica and largely crystalline hafnia", "design": {"dopant": "Eu", "codopant": "Ac", "share": 75}, "added_cations_1e14_per_cm2": {"Ac": 5.44, "Eu": 1.81}, "method": "Learned potentials made this structure. NEP89 quenched the two films, and PET-MAD relaxed them, and then, with every mass set to 25 u, melted the middle of the stack at 5000 K, held it at 3200 K for 4.5 ps, cooled it to 1400 K in 9 ps and then to 100 K, and relaxed it. r²SCAN in VASP at 420 eV (PAW, Γ point, dipole correction) then relaxed it for up to 12 steps, towards 0.12 eV/Å. Atoms tagged 0 stayed where the potentials put them, and those tagged 2 moved as one body. A threshold shift is the vacuum step of a blank, which is the same stack with a layer of HfO₂, less this stack's. The learned potential is poor for open 4f shells, so it melted Y in place of Eu, and only the DFT relaxation tells the two apart. There Eu is trivalent, with its 4f electrons held in the core, so their levels are left out of the gap. Our DFT code has no PAW file of Eu, Gd or Yb with 4f in the core, so VASP calculated these cells. The undoped ones are our DFT code's.", "check_against_measurements": "This method missed its check: for six elements, differences between mean shifts were 0.32 V off, where 0.25 was allowed and predicting no change gives 0.44. That supports a large change's direction, and not its size. The other quantities are unchecked. No measured shift was compared for Ac. No measured shift was compared for Eu.", "limits": "There is no silicon channel, gate metal or fixed charge, and the layer was put at the interface by hand. The potentials have no explicit long-range electrostatics. PET-MAD's energies favour large dipoles more than r²SCAN's do, so it probably exaggerates differences between layers. The slab's free faces can set its gap. The melt's height is fixed by an assumed volume for each oxide, which the added thickness mostly repeats.", "note": "This is one small glass. Its step scatters from glass to glass by 0.6 to 1.2 V, depending on the layer, so only the mean of many is a prediction. A state's shares are of its weight inside VASP's PAW spheres, and another division would give other shares.", "zero_of_the_shifts": "The blank only adds HfO₂ to HfO₂, which should shift nothing, yet its vacuum step lies 0.26 ± 0.05 V from that of the stack with no layer, for an unknown cause. So the zero of these shifts is unsure by about that much, and those from the blank were mostly more negative than the measured ones.", "threshold_shift_of_all_cells_V": {"mean": -0.591, "standard_error": 0.068, "cells": 127, "mean_from_the_stack_with_no_layer": -0.326}, "r2SCAN": {"vacuum_step_hafnia_less_silica_eV": -0.346, "slab_gap_eV": 4.089, "highest_filled_state_shares": {"Si": 0.0, "O": 0.88, "Hf": 0.04, "Ac": 0.01, "Eu": 0.07}, "lowest_empty_state_shares": {"Si": 0.31, "O": 0.49, "Hf": 0.05, "Ac": 0.1, "Eu": 0.06}, "threshold_shift_V": -1.058, "largest_force_left_eV_per_angstrom": 0.096, "dopants": {"Ac": {"effective_coordination_number": 5.55, "oxygen_bond_angstrom": 2.538, "share_of_its_oxygens_on_Si": 0.29, "share_of_its_oxygens_on_Hf": 0.68}, "Eu": {"effective_coordination_number": 5.54, "oxygen_bond_angstrom": 2.272, "share_of_its_oxygens_on_Si": 0.25, "share_of_its_oxygens_on_Hf": 0.75}}, "Si_O_Si_bridges": 45, "oxygens_on_one_Si": 6, "O_O_bonds": 0}, "structure_from_the_learned_potentials": {"cell_angstrom": [10.5, 10.5, 29.0], "elements": "Si O Si O O Si Si O Si O O O O Si O Si O O O O Si O Si O O Si Si Si O O O O Si O O Si O O O Si O O O Si O Si O O O O O O O Si Si O O O O O O O Si Si Si O Si O O Si O O O Hf O O O Hf Hf O Hf O O O O O O O O O O Hf O O O Hf O O O Hf O O O O O Hf O O O Hf O Hf O Hf Hf O Hf O O O O O Hf Hf O Hf Hf O O O Hf O Hf Hf O O Hf O O O Hf O Hf Hf Ac O O Eu O O O O Ac O Ac O O Ac O Eu Ac Ac O O", "tags": "00001100011011111111101000011110101011010100110101001100111000000000110012211121221212212221111111212211222122122122121112221111221221122122211111111111111111111111", "positions_angstrom": [[4.75, 7.036, 8.392], [2.42, 5.132, 5.646], [0.911, 1.338, 5.911], [9.968, 1.146, 5.142], [7.325, 9.034, 10.863], [7.076, 5.433, 9.028], [4.015, 5.354, 6.024], [6.361, 6.863, 8.602], [9.177, 10.267, 5.575], [10.403, 8.062, 9.824], [5.859, 0.652, 11.607], [8.077, 5.046, 7.745], [1.387, 4.075, 13.138], [4.474, 0.951, 10.796], [5.842, 4.426, 9.599], [0.384, 8.402, 11.367], [3.261, 4.594, 9.88], [5.278, 7.527, 13.012], [4.54, 0.886, 9.19], [2.143, 8.895, 9.027], [1.812, 4.713, 9.179], [4.184, 5.686, 7.633], [3.065, 8.689, 10.337], [8.884, 2.545, 7.857], [4.571, 6.675, 5.236], [6.017, 2.934, 5.999], [1.333, 4.062, 6.24], [7.205, 0.089, 10.79], [2.04, 8.104, 11.496], [6.803, 9.172, 18.054], [3.522, 10.13, 11.112], [9.097, 10.41, 7.215], [0.39, 3.822, 11.912], [2.568, 8.235, 5.255], [4.2, 2.537, 11.156], [8.727, 3.839, 6.884], [0.374, 10.045, 11.684], [7.122, 0.959, 9.417], [7.56, 3.459, 5.794], [7.942, 4.71, 11.805], [10.188, 4.301, 6.246], [7.215, 3.305, 11.847], [1.618, 2.688, 5.405], [0.97, 7.788, 8.608], [1.466, 6.256, 8.784], [10.035, 0.84, 11.212], [4.386, 8.223, 7.332], [0.102, 2.192, 11.836], [6.209, 0.022, 7.251], [9.903, 0.789, 9.631], [0.701, 8.116, 7.073], [10.209, 9.089, 5.055], [0.792, 4.217, 10.361], [4.596, 4.111, 10.618], [6.171, 10.5, 5.621], [0.667, 1.459, 7.511], [7.982, 5.523, 10.378], [4.721, 4.915, 12.036], [4.181, 7.593, 9.853], [5.818, 1.536, 5.16], [7.659, 10.104, 5.045], [1.819, 3.884, 7.761], [4.148, 8.184, 5.709], [5.887, 1.155, 8.361], [1.2, 8.951, 5.769], [4.926, 4.071, 5.606], [9.696, 1.158, 8.101], [5.078, 9.391, 5.12], [9.493, 4.6, 12.304], [5.441, 5.948, 13.132], [1.77, 10.483, 5.781], [5.759, 2.565, 7.57], [6.464, 4.267, 20.26], [4.307, 2.453, 23.531], [0.307, 9.456, 21.942], [8.278, 4.61, 16.815], [3.964, 5.456, 18.584], [5.596, 9.35, 19.793], [6.973, 7.702, 22.428], [0.788, 9.716, 15.346], [4.31, 5.951, 23.53], [3.164, 0.703, 23.952], [3.694, 2.761, 18.953], [5.606, 7.701, 23.9], [2.57, 4.14, 16.207], [0.309, 5.955, 21.942], [5.557, 9.455, 21.944], [7.522, 0.81, 16.503], [0.354, 4.202, 23.897], [8.083, 2.452, 22.139], [8.085, 5.953, 22.137], [2.444, 4.19, 18.247], [6.76, 7.707, 20.361], [8.939, 2.536, 18.377], [1.533, 4.229, 20.214], [5.401, 6.211, 19.816], [4.709, 0.442, 18.926], [6.429, 2.888, 18.128], [8.413, 4.203, 23.95], [0.221, 5.861, 19.843], [5.554, 2.454, 21.944], [3.165, 7.704, 23.952], [6.54, 6.158, 18.145], [8.946, 6.272, 18.984], [0.304, 2.452, 21.939], [9.559, 2.452, 23.527], [3.163, 4.203, 23.955], [1.67, 9.374, 18.096], [5.605, 4.202, 23.9], [9.561, 9.452, 23.53], [6.791, 0.702, 20.276], [9.558, 5.952, 23.527], [0.357, 0.704, 23.899], [7.402, 2.818, 16.286], [1.722, 4.203, 22.426], [2.835, 9.454, 22.14], [0.083, 2.419, 19.779], [5.557, 5.952, 21.943], [5.979, 2.654, 14.921], [9.613, 7.082, 16.209], [1.149, 2.532, 18.058], [8.415, 0.705, 23.955], [4.309, 9.453, 23.529], [6.972, 0.703, 22.429], [7.0, 7.892, 15.798], [0.555, 9.569, 19.794], [8.111, 7.491, 17.589], [1.668, 0.706, 20.251], [2.832, 2.454, 22.142], [2.836, 5.952, 22.14], [5.41, 2.278, 19.725], [5.605, 0.704, 23.901], [1.722, 0.702, 22.425], [0.694, 8.325, 16.637], [0.936, 5.603, 17.951], [8.084, 9.453, 22.146], [1.724, 7.703, 22.426], [4.408, 9.383, 16.005], [8.415, 7.7, 23.954], [0.356, 7.704, 23.898], [6.971, 4.203, 22.426], [9.49, 4.156, 20.188], [6.342, 9.758, 15.924], [7.991, 4.364, 18.846], [3.546, 3.294, 14.206], [3.066, 1.102, 14.849], [2.233, 7.447, 15.718], [8.203, 0.426, 18.549], [6.891, 10.193, 14.069], [7.108, 5.697, 12.875], [8.468, 0.688, 11.723], [4.916, 5.431, 14.562], [2.74, 9.436, 14.08], [9.548, 8.952, 18.227], [4.396, 6.793, 16.556], [1.13, 7.655, 20.286], [4.373, 7.909, 19.308], [7.757, 8.18, 13.072], [10.057, 7.703, 12.502], [7.402, 1.851, 13.433], [2.861, 0.831, 17.454], [10.409, 4.74, 15.661], [9.71, 0.586, 19.996], [8.798, 2.849, 14.816]]}, "structure_after_r2SCAN": {"cell_angstrom": [10.5, 10.5, 29.0], "elements": "Si O Si O O Si Si O Si O O O O Si O Si O O O O Si O Si O O Si Si Si O O O O Si O O Si O O O Si O O O Si O Si O O O O O O O Si Si O O O O O O O Si Si Si O Si O O Si O O O Hf O O O Hf Hf O Hf O O O O O O O O O O Hf O O O Hf O O O Hf O O O O O Hf O O O Hf O Hf O Hf Hf O Hf O O O O O Hf Hf O Hf Hf O O O Hf O Hf Hf O O Hf O O O Hf O Hf Hf Ac O O Eu O O O O Ac O Ac O O Ac O Eu Ac Ac O O", "tags": "00001100011011111111101000011110101011010100110101001100111000000000110012211121221212212221111111212211222122122122121112221111221221122122211111111111111111111111", "positions_angstrom": [[4.75, 7.036, 8.392], [2.42, 5.132, 5.646], [0.911, 1.338, 5.911], [9.968, 1.146, 5.142], [7.297, 8.977, 10.726], [7.062, 5.427, 9.023], [4.015, 5.354, 6.024], [6.361, 6.863, 8.602], [9.177, 10.267, 5.575], [10.38, 8.064, 9.79], [5.852, 0.609, 11.517], [8.077, 5.046, 7.745], [1.352, 4.099, 13.043], [4.458, 0.906, 10.745], [5.81, 4.415, 9.537], [0.36, 8.368, 11.338], [3.227, 4.575, 9.862], [5.245, 7.466, 12.776], [4.524, 0.834, 9.135], [2.148, 8.886, 9.004], [1.784, 4.71, 9.175], [4.184, 5.686, 7.633], [3.054, 8.657, 10.325], [8.884, 2.545, 7.857], [4.571, 6.675, 5.236], [6.017, 2.934, 5.999], [1.333, 4.062, 6.24], [7.202, 0.029, 10.724], [2.012, 8.04, 11.442], [6.6, 9.13, 17.822], [3.493, 10.101, 11.069], [9.097, 10.41, 7.215], [0.335, 3.798, 11.855], [2.568, 8.235, 5.255], [4.165, 2.491, 11.072], [8.727, 3.839, 6.884], [0.419, 10.019, 11.64], [7.137, 0.974, 9.388], [7.56, 3.459, 5.794], [7.888, 4.639, 11.777], [10.188, 4.301, 6.246], [7.215, 3.209, 11.714], [1.618, 2.688, 5.405], [0.97, 7.788, 8.608], [1.45, 6.25, 8.765], [10.031, 0.793, 11.194], [4.386, 8.223, 7.332], [0.067, 2.162, 11.802], [6.209, 0.022, 7.251], [9.917, 0.765, 9.61], [0.701, 8.116, 7.073], [10.209, 9.089, 5.055], [0.726, 4.188, 10.299], [4.575, 4.064, 10.559], [6.171, 10.5, 5.621], [0.667, 1.459, 7.511], [7.946, 5.504, 10.376], [4.702, 4.842, 11.973], [4.165, 7.566, 9.838], [5.818, 1.536, 5.16], [7.659, 10.104, 5.045], [1.819, 3.884, 7.761], [4.148, 8.184, 5.709], [5.887, 1.155, 8.361], [1.2, 8.951, 5.769], [4.926, 4.071, 5.606], [9.696, 1.158, 8.101], [5.078, 9.391, 5.12], [9.443, 4.559, 12.268], [5.388, 5.912, 13.044], [1.77, 10.483, 5.781], [5.759, 2.565, 7.57], [6.275, 4.286, 20.056], [4.069, 2.46, 23.29], [0.068, 9.464, 21.702], [8.135, 4.721, 16.643], [3.757, 5.443, 18.481], [5.378, 9.36, 19.542], [6.734, 7.71, 22.187], [0.624, 9.872, 15.27], [4.071, 5.959, 23.289], [2.925, 0.711, 23.712], [3.49, 2.738, 18.769], [5.368, 7.709, 23.66], [2.466, 4.212, 16.087], [0.07, 5.962, 21.702], [5.319, 9.463, 21.703], [7.247, 0.863, 16.23], [0.116, 4.21, 23.656], [7.844, 2.46, 21.898], [7.847, 5.961, 21.896], [2.262, 4.187, 18.102], [6.535, 7.744, 20.143], [8.722, 2.589, 18.139], [1.315, 4.237, 20.017], [5.207, 6.219, 19.605], [4.618, 0.465, 18.572], [6.241, 2.965, 17.911], [8.175, 4.211, 23.71], [0.019, 5.886, 19.617], [5.316, 2.462, 21.703], [2.927, 7.711, 23.711], [6.347, 6.151, 17.959], [8.761, 6.323, 18.792], [0.065, 2.459, 21.699], [9.32, 2.459, 23.286], [2.924, 4.211, 23.714], [1.484, 9.321, 17.923], [5.366, 4.21, 23.659], [9.323, 9.46, 23.29], [6.566, 0.709, 20.072], [9.32, 5.959, 23.287], [0.118, 0.712, 23.659], [7.317, 2.915, 16.135], [1.484, 4.211, 22.186], [2.597, 9.462, 21.9], [-0.143, 2.452, 19.542], [5.319, 5.96, 21.702], [5.941, 2.807, 14.724], [9.4, 7.148, 15.948], [0.926, 2.588, 17.853], [8.177, 0.712, 23.714], [4.071, 9.461, 23.288], [6.734, 0.711, 22.188], [6.796, 7.892, 15.587], [0.351, 9.572, 19.572], [7.908, 7.457, 17.338], [1.468, 0.693, 20.032], [2.594, 2.462, 21.901], [2.598, 5.96, 21.9], [5.227, 2.292, 19.469], [5.367, 0.712, 23.661], [1.483, 0.71, 22.184], [0.445, 8.396, 16.448], [0.779, 5.639, 17.77], [7.846, 9.461, 21.906], [1.485, 7.711, 22.185], [4.191, 9.302, 15.807], [8.176, 7.708, 23.713], [0.118, 7.712, 23.658], [6.733, 4.211, 22.185], [9.294, 4.186, 19.96], [6.104, 9.738, 15.754], [7.794, 4.434, 18.647], [3.522, 3.321, 14.092], [3.008, 1.113, 14.714], [1.911, 7.462, 15.488], [7.99, 0.428, 18.299], [6.701, 10.12, 13.915], [7.052, 5.584, 12.87], [8.478, 0.566, 11.678], [4.789, 5.476, 14.467], [2.533, 9.446, 13.928], [9.347, 8.944, 18.0], [4.1, 6.805, 16.417], [0.92, 7.664, 20.084], [4.182, 7.916, 19.061], [7.668, 8.106, 13.027], [10.045, 7.686, 12.484], [7.382, 1.754, 13.404], [2.605, 0.826, 17.223], [10.371, 4.808, 15.456], [9.534, 0.621, 19.755], [8.785, 2.838, 14.769]]}, "run_times": ["melt and quench of 2 cells with the learned potential PET-MAD, 64 runs (164 atoms): 3,180 to 7,196 s each on 4 vCPUs (AMD EPYC).", "r²SCAN relaxation in VASP, 128 runs (164 atoms): 1,221 to 12,076 s each on 16 vCPUs (AMD EPYC, Intel Xeon).", "HSE06 single point in VASP, 4 runs (164 atoms): 1,514 to 2,201 s each on 16 vCPUs (AMD EPYC)."]}